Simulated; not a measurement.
{"formula": "BaCl2·H2O", "space_group": "Pnma", "property": "point defect", "of": {"defect": "S on Cl's site", "site": ["Cl", "4c", 0.3783, 0.25, 0.8297]}, "method": {"name": "HSE06 supercell at one k-point, with the atoms held where r²SCAN left them after a search in PBEsol, and corrected for its size", "program": "VASP 6.6.1, with our DFT code for the band gap and the permittivities, and pydefect 0.10.1 for the correction"}, "notes": ["Only the nearest neighbours are listed, so longer bonds may be left out.", "The remaining notes are on the crystal's structure and ground state.", "The gap in r²SCAN is typically 20 to 30% too narrow, by our tests."], "caution": "Some of these results are doubtful; see the notes after them.", "structure": {"cell": {"a": 11, "b": 4.515, "c": 9.124}, "sites": [["Ba", "4c", 0.1916, 0.25, 0.1013], ["O", "4c", 0.1535, 0.25, 0.5912], ["H", "4c", 0.0824, 0.25, 0.6551], ["H", "4c", 0.1185, 0.25, 0.494], ["Cl", "4c", 0.3783, 0.25, 0.8297], ["Cl", "4c", 0.3967, 0.25, 0.377]], "relaxed_in": "r²SCAN", "starting_structure": "a calculated one from the Materials Project"}, "values": {"host_band_gap_eV": 6.62, "stable_charges": [3, 1, -1], "further_charges_may_be_stable": true, "transition_levels": [{"charges": "+3/+1", "above_valence_band_eV": 0.76, "below_conduction_band_eV": 5.86}, {"charges": "+1/-1", "above_valence_band_eV": 2.43, "below_conduction_band_eV": 4.18}]}, "ground_state": {"method": "r²SCAN", "program": "our DFT code", "energy_above_hull_meV_per_atom": 1, "magnetic_order": "none"}, "notes_on_the_results": {"notes": ["Charges from +3 to −1 were calculated, in a supercell of 72 atoms whose images lie 10.2 Å apart. There, at one mean-value k-point, away from Γ, VASP relaxed 16 defect structures with PBEsol, and then, with r²SCAN, the best at each charge that the defect held. A relaxation stops, often at its first step in the second functional, once it is predicted to gain under 4 meV more in the first or 8 meV in the second, and that gain is counted. One that runs out of steps may have up to 50 meV left. The size correction (after Kumagai and Oba) uses a static permittivity of 7.0 to 11.5 by axis. Of two sites it is on the one that is lowest at a charge of −1, by 0.32 eV in PBEsol. Its other charges were started only there, and on another site its levels may differ.", "VASP then ran HSE06 on five of the defect's structures and on the perfect cell, with the atoms held. Those are the states that were stable in r²SCAN or might become so, and the hybrid hasn't tested any other charge. The valence-band top is the perfect cell's highest level, moved by r²SCAN's step from its k-point to the true top, and the gap of 6.6 eV is HSE06's by our DFT code.", "As the Fermi level rises through the gap, the defect's charge goes from +3 to +1, then −1. (+3/+1) lies 0.76 eV above the valence-band top and 5.86 eV below the conduction-band bottom. It takes more than one electron at once (negative U), and there the charge +2 lies 0.13 eV higher. (+1/−1) lies 2.43 eV above the valence-band top and 4.18 eV below the conduction-band bottom. It takes more than one electron at once, but there the charge 0 lies 0.00 eV higher, so near that a negative U isn't shown.", "Counting from the valence-band top, the study from r²SCAN's energies, in the same gap, has (+3/+1) at 0.68 eV; (+1/0) at 2.16 eV; (0/−1) at 2.43 eV.", "At a charge of −1, it has 4 H at 2.02 to 3.11 Å and 3 Ba at 3.10 to 3.17 Å, where Cl had 4 H at 2.25 to 3.09 Å and 3 Ba at 3.17 to 3.22 Å. At a charge of +1, it has 2 H at 2.07 to 2.39 Å, 1 Cl at 2.07 Å and 1 Ba at 3.16 Å, where Cl had 4 H at 2.25 to 3.09 Å and 3 Ba at 3.17 to 3.22 Å (of which 2 Ba are now 3.47 to 4.01 Å away and 2 H are now 3.40 to 3.63 Å away), and lies 0.9 Å off the site, and one Cl atom has moved 0.9 Å towards the defect's site. At a charge of +3, it has 1 H at 1.97 Å and 2 Cl at 2.09 Å, where Cl had 4 H at 2.25 to 3.09 Å and 3 Ba at 3.17 to 3.22 Å (of which 3 Ba are now 3.75 to 4.12 Å away and 3 H are now 2.95 to 3.34 Å away), and lies 1.1 Å off the site, and 2 O atoms have moved 1.2 to 1.3 Å towards the defect's site.", "At a charge of +3 at least one starting structure didn't settle, or rearranged the whole cell, and is left out.", "In the study in r²SCAN, the last hole at a charge of +3 is bound hardly more deeply, if at all, than one that traps itself in the perfect crystal, which gains 1.04 eV with its self-interaction avoided. So it may belong or pass to the host, and that charge may not be stable. HSE06 often makes so wide a gap too narrow, by a few tenths of an eV or, in the widest, by over 2 eV, so levels may lie further from one edge or both than is given, and one just inside the true gap may be missed."], "on_the_method": {"known_error": "Only two deep acceptors' levels were checked, which were 0.06 and 0.13 eV deeper than measured."}}, "run_times": {"this_property": ["Our DFT code, r²SCAN single point (24 atoms, 24 k-points): 13 s on 4 vCPUs (AMD EPYC).", "Our DFT code, HSE06 single point with band energies (24 atoms, 12 k-points, bands at 2 k-points): 88 s on 16 vCPUs (AMD EPYC).", "Our DFT code, r²SCAN single point with band energies (24 atoms, 48 k-points, bands at 4 k-points): 22 s on 4 vCPUs (AMD EPYC).", "Our DFT code, r²SCAN DFPT Γ-point phonons, permittivity and Born charges with their ground state (24 atoms, 24 k-points, further k-points of its own for the field's response): 49 s on 16 vCPUs (AMD EPYC).", "pydefect, finite-size charge corrections, 23 runs: 2 to 3 s each on 4 vCPUs, summing to 51 s.", "Its runs, timed or not, include those on the perfect crystal, and the semilocal search for the defect's structures."]}}